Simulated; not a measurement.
{"formula": "K2Sn(AsO4)2", "space_group": "P-3", "property": "spin–orbit splittings at the band edges", "method": {"name": "r²SCAN with spin–orbit coupling", "program": "dft", "known_error": "In our tests on 11 semiconductors with no atom heavier than tellurium, r²SCAN's split-off energies were typically 5% under the measured ones (in Carrier and Wei, arXiv:cond-mat/0403409), while its gaps are usually too narrow, and its spin splittings have had only one test against measurement (Sakano et al., arXiv:1205.3005)."}, "notes": ["The bands, and so the gap, were made self-consistent with spin–orbit coupling, with no atom moved.", "The crystal has an inversion, which with time reversal keeps every level twofold, so no band's spins are split.", "The remaining notes are on the crystal's structure and ground state.", "The gap in r²SCAN is typically 20 to 30% too narrow, by our tests."], "values": {"r²SCAN_gap_without_the_coupling_eV": 3.88, "r²SCAN_gap_with_the_coupling_eV": 3.88, "valence_top_at": "A", "conduction_bottom_at": "Γ", "valence_spin_splitting_meV": 0, "valence_spin_splitting_coefficient_α_eV_Å": 0, "conduction_spin_splitting_meV": 0, "conduction_spin_splitting_coefficient_α_eV_Å": 0}, "structure": {"cell": {"a": 5.128, "c": 9.375}, "sites": [["K", "2d", "1/3", "2/3", 0.3578], ["Sn", "1a", 0, 0, 0], ["As", "2d", "1/3", "2/3", 0.8148], ["O", "2d", "1/3", "2/3", 0.6374], ["O", "6g", 0.0336, 0.3382, 0.8706]], "relaxed_in": "r²SCAN", "starting_structure": "a guess, made by putting other elements into another crystal's structure, and relaxing or resizing it with learned potentials"}, "ground_state": {"method": "r²SCAN", "program": "dft", "energy_above_hull_meV_per_atom": 0, "magnetic_order": "none"}, "notes_on_the_results": {"notes": ["Without the coupling, neither edge is a threefold level that lies clear of the other bands, so no split-off energy is given."]}, "run_times": {"this_property": ["r²SCAN+SOC single point with band energies (13 atoms, 48 k-points, with a search for the band edges over many further k-points): 17 s on 16 vCPUs (Intel Xeon)."]}}